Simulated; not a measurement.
{"formula": "Zn4P6ON12", "space_group": "I-43m", "property": "band gap", "method": {"name": "HSE06, without phonons or spin–orbit coupling, but for the values that name the coupling", "program": "dft"}, "values": {"band_gap_eV": 4.64, "gap_type": "indirect", "valence_top_at": "N", "conduction_bottom_at": "Γ", "least_direct_gap_eV": 4.7, "least_direct_gap_at": "P", "band_gap_with_spin_orbit_eV": 4.64}, "structure": {"cell": {"a": 8.023}, "sites": [["Zn", "8c", 0.1483, 0.1483, 0.1483], ["P", "12d", 0.25, 0.5, 0], ["O", "2a", 0, 0, 0], ["N", "24g", 0.1374, 0.1374, 0.4015]], "relaxed_in": "r²SCAN", "starting_structure": "a calculated one from the Materials Project"}, "ground_state": {"method": "r²SCAN", "program": "dft", "energy_above_hull_meV_per_atom": 0, "band_gap_eV": 3.52, "magnetic_order": "none"}, "notes_on_the_results": {"notes": ["Spin–orbit coupling doesn't change the gap in r²SCAN on this structure, and so is taken not to change HSE06's."], "on_the_method": {"known_error": "In our tests on crystals other than halides to which it gave 4 to 6 eV, HSE06 missed 14 measured band gaps by 0.4 eV on average, nearly always too narrow, and 28 edges of absorption by as much, either way."}}, "run_times": {"this_property": ["HSE06 single point with band energies (23 atoms, 3×3×3 k-mesh, bands at 4 k-points): 44 s on 16 vCPUs (AMD EPYC).", "r²SCAN+SOC single point with band energies (23 atoms, 32 k-points, with a search for the band edges): 93 s on 16 vCPUs (AMD EPYC).", "Together these used 37 vCPU-minutes.", "Of these, the runs added for a study of the band edges with spin–orbit coupling used 25 vCPU-minutes."]}}